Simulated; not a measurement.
{"formula": "Ag2GaAlTe4", "space_group": "I-4", "property": "point defect", "of": {"defect": "Al vacancy"}, "method": {"name": "r²SCAN+rVV10 supercell at one k-point, searched from several starting structures in PBEsol, corrected for its size, and set against HSE06's band edges", "program": "VASP 6.6.1, with our DFT code for the band edges and the permittivity, and pydefect 0.10.1 for the correction", "known_error": "This sort of defect wasn't checked systematically, but donors' levels deeper than 0.1 eV were 0.4 eV from measured ones on average, and anion vacancies' 0.6 eV; formation energies were 0.5 eV off for Schottky and Frenkel pairs, nearly all in halides, and a like calculation of neutral oxygen vacancies was 0.8 eV off."}, "notes": ["Charges from +3 to −3 were calculated, in a supercell of 48 atoms whose images lie 11.7 Å apart. There, at one mean-value k-point, away from Γ, VASP relaxed 36 defect structures with PBEsol, and then, with r²SCAN+rVV10, the best at each charge that the defect held. A relaxation stops, often at its first step in the second functional, once it is predicted to gain under 4 meV more in the first or 8 meV in the second, and that gain is counted. One that runs out of steps may have up to 50 meV left. The size correction (after Kumagai and Oba) uses a static permittivity of 10.6 to 10.8 by axis.", "At a charge of −1 or above, the vacancy's holes can bond the anions around it in many ways. So further starting structures brought those anions together, or moved one towards the empty site. The most promising new structures, if any, were also relaxed in r²SCAN+rVV10, and count where it finds them clearly lower. A still lower one isn't ruled out.", "The remaining notes are on the crystal's structure and ground state.", "r²SCAN+rVV10 puts Cu's and Ag's filled d levels too high, so such a compound's gap is typically 0.6 to 1.1 eV too narrow, and can close.", "With spin–orbit coupling a gap in r²SCAN+rVV10 is usually too narrow, so it needn't be nearer the real one than the gap without."], "caution": "Some of these results are doubtful; see the notes after them.", "structure": {"cell": {"a": 6.339, "c": 12.021}, "sites": [["Ag", "2a", 0, 0, 0], ["Ag", "2c", 0, 0.5, 0.25], ["Ga", "2b", 0, 0, 0.5], ["Al", "2d", 0, 0.5, 0.75], ["Te", "8g", 0.2305, 0.25, 0.6254]], "relaxed_in": "r²SCAN+rVV10", "starting_structure": "a calculated one from the Open Quantum Materials Database"}, "values": {"host_band_gap_eV": 1.64, "stable_charges": [0, -1, -2, -3], "further_charges_may_be_stable": true, "transition_levels": [{"charges": "0/-1", "above_valence_band_eV": null, "below_conduction_band_eV": null}, {"charges": "-1/-2", "above_valence_band_eV": null, "below_conduction_band_eV": null}, {"charges": "-2/-3", "above_valence_band_eV": 1.11, "below_conduction_band_eV": 0.53}], "formation_energy_with_fermi_level_at_valence_band_top_eV": {"+3": 2.44, "+2": 2.28, "0": null, "-1": null, "-2": 2.61, "-3": 3.72}, "formation_energy_with_fermi_level_in_mid_gap_eV": 0.97, "growth_for_these_energies": {"favours_the_defect": "most", "chemical_potentials_from_elements_at_0_K_eV": {"Al": -1.47}, "in_equilibrium_with": ["elemental Te", "solid AgAlTe₂ from the Materials Project", "solid Ag₂Te from the Materials Project"]}, "opposite_growth": {"chemical_potentials_from_elements_at_0_K_eV": {"Al": -0.85}, "in_equilibrium_with": ["elemental Ag", "solid AgAlTe₂ from the Materials Project", "solid AgGaTe₂ from the Materials Project", "solid GaTe from the Materials Project"], "adds_to_formation_energy_eV": 0.62}, "unpaired_electrons": {"0": 1, "-1": 2, "-2": 1, "-3": 0}}, "ground_state": {"method": "r²SCAN+rVV10", "program": "our DFT code", "energy_above_hull_meV_per_atom": 1, "magnetic_order": "none"}, "notes_on_the_results": {"notes": ["Aligned by the mean electrostatic potential, HSE06's valence-band top lies 0.29 eV below r²SCAN+rVV10's, and its conduction-band bottom 0.18 eV above r²SCAN+rVV10's, whose gap is 1.18 eV with the supercell's settings. These values leave out spin–orbit coupling, which narrows the ground state's gap by 0.17 eV. Unless it is said below, a deep level stays put while those edges move, so its depth changes by that edge's shift.", "It isn't clear whether one of its orbitals shifts with a band edge from r²SCAN to HSE06, which leaves its donor level, its acceptor level and its level (−1/−2) unsettled.", "At a charge of −3, its 4 nearest Te (at first 2.62 Å away) move about 0.25 Å inwards. At a charge of −2, with one unpaired electron and 41% of the atoms' spin on two Te, its 4 nearest Te (at first 2.62 Å away) move about 0.25 Å inwards. At a charge of −1, with two unpaired electrons and 46% of the atoms' spin on four Te, its 4 nearest Te (at first 2.62 Å away) move about 0.25 Å inwards. At a charge of 0, with one unpaired electron and 44% of the atoms' spin on two Te, its 4 nearest Te (at first 2.62 Å away) move by 0.1 to 0.7 Å inwards, and two Te have formed a bond of 2.97 Å.", "At a charge of +1 it or the atoms near it can rearrange, but the best such structure that was found misses being stable by 0.41 eV where it comes nearest: one Te atom nearby moves 1.7 Å towards the site, and then has 3 Te at 2.89 to 3.43 Å and 1 Ga at 2.90 Å.", "At a charge of −1 the defect can capture an electron from the conduction-band bottom, which frees 0.96 eV. Its luminescence isn't settled, since its level (−1/−2) turns on whether one of its orbitals moves with a band edge, which is in doubt, so these numbers are only for information. The atoms then move, by 2.6 amu^½ Å in mass-weighted distance, and give 0.09 eV to phonons, so the emission peaks at 0.87 eV. Of that relaxation, 0.03 eV is the correction for the cell's size, mostly for the ions' polarisation beyond it. The motion and its forces are only those within the cell. They relax too little within the cell for the phonons' energy to be told from noise, but by a classical estimate the band is 0.16 eV wide at half its height at 300 K. As it came, that energy is 18 meV, for a Huang–Rhys factor of 4.9, which is only for information. The two states' parabolas cross 2.2 eV up, which is the classical barrier to capture without light. Any error in HSE06's gap passes into these energies.", "These numbers aren't settled, and are only for information. With the Fermi level at the valence-band top, the formation energy came out at 2.12 eV at a charge of +1, 1.71 eV at 0 and 1.93 eV at −1. Counted from the valence-band top, the runs put the level (0/−1) at 0.21 eV and the level (−1/−2) at 0.68 eV.", "With the Fermi level less than 0.40 eV below the conduction-band bottom its energy is below zero, so it would form until it had pushed the Fermi level back.", "The size correction reaches 1.8 eV, so the energy at a charge of −3 is less sure. Each charge's spin was chosen at a k-point that splits degenerate levels, and in PBEsol unless another came close there, so a higher one may be the true one. Only the nearest neighbours are listed, so longer bonds may be left out."]}, "run_times": {"this_property": ["Our DFT code, r²SCAN single point, 2 runs (8 atoms): 11 s (36 k-points) and 14 s (144 k-points) on 4 vCPUs.", "Our DFT code, r²SCAN single point with band energies, 3 runs (8 atoms): from 9 s (75 k-points, bands at 4 k-points) to 19 s (36 k-points, bands at 62 k-points) on 4 vCPUs (AMD EPYC), summing to 39 s.", "Our DFT code, HSE06 single point with band energies (8 atoms, 75 k-points, bands at 4 k-points): 2.1 min on 16 vCPUs (AMD EPYC).", "Our DFT code, r²SCAN DFPT Γ-point phonons, permittivity and Born charges with their ground state (8 atoms, 5×5×5 k-mesh, 7×7×7 k-mesh for the density and further k-points of its own for the field's response): 86 s on 16 vCPUs (AMD EPYC).", "pydefect, finite-size charge corrections, 52 runs: 2 to 3 s each on 4 vCPUs, summing to 1.8 min.", "Its runs, timed or not, include those on the perfect crystal, and any on an element, but not those behind its hull of competing phases."]}}